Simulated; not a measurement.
{"material": "amorphous Sr₀.₇Sn₀.₃O₀.₉₅N₀.₂₄ on GaN", "family": "amorphous insulators on GaN and silicon carbide", "design": {"channel": "GaN", "host": "Sr", "guest": "Sn", "share": 0.3, "nitrogen": 0.2}, "method": "Our DFT code. PAW at 500 eV. The learned potential PET-MAD quenches ten periodic stacks of the insulator and the channel, and six cells of the glass alone, and r²SCAN then relaxes them, the stacks for up to about eight steps. The stacks line up the two sides' potentials. The glass's edges are medians over its cells, from PBE0 with 1/ε∞ of exact exchange, in a snapshot of PET-MAD's zero-point and 300 K vibrations, and the channel's from HSE06 with spin–orbit coupling. By our own rule, each edge of the glass lies beyond a tail of a few levels. VASP's r²SCAN gives ε∞, the channel's lattice and its spin–orbit shift.", "check_against_measurements": {"summary": "Barriers for holes were compared with 18 photoemission values from three groups, mostly of simple oxides on GaN. A change of insulator within one group's values was 0.63 eV off, against 1.03 eV for predicting no change, but among the metal oxides alone it was hardly better than predicting no change. Barriers for electrons failed the same check (1.6 eV off, no better than no change), and oxynitrides, the interface's own dipole and the other properties are unchecked.", "properties": {"barrier for holes": {"bar": "missed, with an error in a change of 0.63 eV, where 0.5 was allowed and predicting no change gives 1.03", "least_change_taken_as_resolved": "0.65 eV"}}, "failed": {"barrier for electrons": "an error in a change of 1.63 eV, against a bar of 0.50 and 1.60 for predicting no change"}}, "known_limit": "Against 12 measured cases on GaN and SiC, ten of this method's conduction edges were within about 0.8 eV, as often high as low. MgO's was about 3 eV too low, and that of an oxide of Al and Ti 1.5 eV too high. So a change in the barrier for electrons between insulators was no better than predicting none.", "no_result": "Only 3 of the 6 cells of the glass could be calculated.", "run_times": ["r²SCAN and HSE06 on the channel's crystal in our DFT code (4 atoms): 11 s on 16 vCPUs (Intel Xeon).", "melt, quench and vibrations of the glass with PET-MAD, 6 runs (109 atoms): 1,686 to 2,636 s each on 4 vCPUs (AMD EPYC).", "r²SCAN relaxation of the glass in our DFT code, with no result, 3 runs: 534 to 1,474 s each on 16 vCPUs (Intel Xeon).", "r²SCAN relaxation of the glass in our DFT code, 3 runs (109 atoms): 1,374 to 1,551 s each on 16 vCPUs (Intel Xeon).", "levels of the glass in our DFT code, once with HSE06 and twice with dielectric-dependent PBE0, 3 runs (109 atoms): 663 to 877 s each on 16 vCPUs (Intel Xeon).", "melt and quench of the insulator on the channel with PET-MAD, 10 runs (285 atoms): 846 to 1,917 s each on 16 vCPUs (AMD EPYC, Intel Xeon).", "r²SCAN relaxation of the stack in our DFT code, 10 runs (375 atoms): 510 to 1,485 s each on 16 vCPUs (Intel Xeon)."]}